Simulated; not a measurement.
{"formula": "Ce3Si2S8Br", "space_group": "C2/c", "property": "Bader charges", "method": {"name": "r²SCAN, with Bader's analysis of the density", "program": "our DFT code", "known_error": "In our tests on over 100 crystals, our DFT code's and VASP's mean charges of an element differed by 0.01 e in the median, and by about 0.3 e at most, in perchlorates, where our DFT code's match a calculation with all the electrons."}, "notes": ["A Bader charge is not an oxidation state: in a salt it's usually smaller, and in an alloy it also counts how the atoms share the space.", "Our own script averages the atoms' charges, and gives any maximum of the density on a bond between two like atoms of a non-metal or metalloid to those atoms.", "The remaining notes are on the crystal's structure and ground state.", "r²SCAN leaves the 4f electron of trivalent Ce at the Fermi level, which can make an insulator a metal. A partly filled 4f shell has several states in r²SCAN, and a calculation can end in one that is up to 0.1 eV per atom above the lowest.", "r²SCAN can choose the wrong magnetic order, or give one to a crystal that really has none."], "caution": "Some of these results are doubtful; see the notes after them.", "values": {"mean_charges_e": null}, "structure": {"cell": {"a": 15.817, "b": 7.783, "c": 11.015, "beta": 97.07}, "sites": [["Ce", "4e", 0, 0.1093, 0.25], ["Ce", "8f", 0.1953, 0.3778, 0.6845], ["Si", "8f", 0.1603, 0.0334, 0.0307], ["S", "8f", 0.067, 0.1549, 0.5506], ["S", "8f", 0.1457, 0.2473, 0.1434], ["S", "8f", 0.1489, 0.0924, 0.8421], ["S", "8f", 0.2167, 0.4288, 0.4151], ["Br", "4e", 0, 0.5055, 0.25]], "relaxed_in": "r²SCAN", "starting_structure": "a measured one from the Crystallography Open Database"}, "ground_state": {"method": "r²SCAN", "program": "our DFT code", "energy_above_hull_meV_per_atom": 0, "magnetic_order": "ferrimagnetic", "kind_of_order_is_decided_in_this_method": false}, "notes_on_the_results": {"notes": ["A run for this analysis departs from the ground state's: a moment differs by 1.99 μB. So one of the two isn't converged, or they are in different states. For that reason its figures, which follow, don't count as the crystal's values.", "Bader charges, in e, as each element's mean: Ce +1.96, Si +2.73, S −1.33 and Br −0.69.", "The atoms' regions have mean volumes, in Å³, of: Ce 20.3, Si 5.2, S 28.1 and Br 37.9.", "The remaining notes are on the crystal's structure and ground state.", "The magnetic order is undecided, since the lowest states are too close to rank with confidence.", "Beside the open 4f shell of trivalent Ce, the gap in r²SCAN usually opens at the 4f levels, and one of this size was typically a third of HSE06's in our tests."]}, "run_times": {"this_property": ["Our DFT code, r²SCAN single point with Bader charges (28 atoms, 64 k-points, spin-polarised): 7.8 min on 16 vCPUs (AMD EPYC)."]}}